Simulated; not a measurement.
{"formula": "MgZn2WN4", "space_group": "I-42m", "property": "band gap under pressure", "method": {"name": "r²SCAN, from cells of slightly less and more volume with the shape and atoms relaxed, at 0 K", "program": "dft", "known_error": "In our tests of r²SCAN on nine mostly stiff crystals without moments, the gap's dE/d ln V was on average 1.0 eV from the measured one and its dE/dP 7 meV per GPa, though a soft crystal's error per GPa can be many times that."}, "notes": ["The slopes leave out spin–orbit coupling, which can change them.", "The remaining notes are on the crystal's structure and ground state.", "The gap in r²SCAN is typically 20 to 30% too narrow, by our tests."], "caution": "Some of these results are doubtful; see the notes after them.", "structure": {"cell": {"a": 4.699, "c": 8.965}, "sites": [["Mg", "2a", 0, 0, 0], ["Zn", "4d", 0, 0.5, 0.25], ["W", "2b", 0, 0, 0.5], ["N", "8i", 0.2305, 0.2305, 0.3804]], "relaxed_in": "r²SCAN", "starting_structure": "a calculated one from the Alexandria database"}, "values": {"gap_slope_with_pressure_meV_per_GPa": 6.4, "gap_slope_with_log_volume_eV": -0.96, "least_direct_gap_slope_with_log_volume_eV": -0.96, "hydrostatic_bulk_modulus_GPa": 151}, "ground_state": {"method": "r²SCAN", "program": "dft", "energy_above_hull_meV_per_atom": 10, "band_gap_eV": 2.67, "band_gap_with_spin_orbit_eV": 2.6, "magnetic_order": "none"}, "notes_on_the_results": {"notes": ["With 2% less and more volume (steps of 0.02 in ln V), and the shape and atoms relaxed, the pressure changes by +3.16 and −2.90 GPa, which is a bulk modulus of 151 GPa. Each 1% of volume changes a by 0.31% and c by 0.38%.", "The r²SCAN gap changes by +19 meV when squeezed and by −20 meV when stretched, so dE/d ln V is −0.96 eV and dE/dP is 6.4 meV per GPa.", "The gap stays direct, so the least direct gap has nearly the same slope.", "A slope of under 1 eV in the volume is within the method's error, so even its sign is unsure."]}, "run_times": {"this_property": ["r²SCAN relaxation in a fixed cell, 5 runs (8 atoms, 432 k-points): from 15 s (2 steps) to 24 s (4 steps) on 4 vCPUs (AMD EPYC), summing to 97 s.", "r²SCAN single point with band energies, 3 runs (8 atoms, 5×5×5 k-mesh, bands at 39 k-points): 13 s each on 4 vCPUs (AMD EPYC), summing to 39 s.", "Together these used 9.1 vCPU-minutes."]}}